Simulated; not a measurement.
{"formula": "Na3Dy3HfS8", "space_group": "R-3m", "property": "relaxed structure and formation energy", "method": {"name": "r²SCAN", "program": "our DFT code", "known_error": "On compounds of trivalent lanthanides with 4f in the core in our tests, it missed measured volumes by 1.5% and five formation enthalpies by 0.1 eV per atom on average. Its competing phases and elements may have used any of our builds. Put on one zero, their energies agreed within 0.13 meV per atom in nine of ten, but about one magnetic run in fifty ended in another state."}, "notes": ["A learned potential took the relaxation's first steps, and DFT finished it. No distortion of lower symmetry was looked for, except any that an order of spins or orbitals brings, so the crystal may be unstable against one.", "The values with spin–orbit coupling rest on a further run, with no atom moved. All the others leave it out.", "The hull is built from a list of measured and predicted phases of these elements, in the same method. Most of those were relaxed by a learned potential and then loosely by DFT, which in a few left the potential's cell as it was.", "A label such as S1 counts that element's sites, in the structure's order.", "The formation energy is relative to bcc Na, hcp Dy (taken without spin, though weak 5d moments would lower that metal by about 20 meV per atom in r²SCAN with 4f frozen), hcp Hf and orthorhombic S₈.", "Our list of phases has no other structure of this formula, so none was compared.", "Dy is calculated as trivalent, with its 4f electrons held in the core, so their moment and levels are left out. Its PAW file is pslibrary's, regenerated with an added f projector that was set by agreement with VASP.", "Holding 4f in the core leaves false steps in formation energy from one lanthanide to the next. The energy above the hull mostly cancels these steps. A frozen 4f shell overstates the lanthanides' contraction. In our r²SCAN tests against measured cells, insulators' volumes were typically 2% too large with Pr or Nd and 1 to 2% too small with Dy to Tm, against 0.5% too large with Y, La or Lu.", "The gap in r²SCAN is usually too narrow, but the 4f levels that are left out, above all Pr's and Tb's, can really lie inside a wide gap, and make the real one narrower still.", "Its values with spin–orbit coupling are our DFT code's without it, plus the changes that VASP finds in r²SCAN, since our DFT code can't add it with our PAW files that hold 4f electrons in the core."], "structure": {"cell": {"a": 7.821, "c": 19.986}, "sites": [["Na", "9d", 0.5, 0, 0.5], ["Dy", "9e", 0.5, 0, 0], ["Hf", "3a", 0, 0, 0], ["S", "6c", 0, 0, 0.2572], ["S", "18h", 0.1572, 0.8428, 0.0725]], "relaxed_in": "r²SCAN", "before_relaxation": {"source": "a calculated one from the Alexandria database", "space_group": "R-3m", "cell": {"a": 7.842, "c": 20.262}, "sites": [["Na", "9d", 0.5, 0, 0.5], ["Dy", "9e", 0.5, 0, 0], ["Hf", "3a", 0, 0, 0], ["S", "6c", 0, 0, 0.2578], ["S", "18h", 0.1571, 0.8429, 0.0719]]}}, "values": {"formation_energy_eV_per_atom": -2.08, "energy_above_hull_meV_per_atom": 0, "band_gap_eV": 2.31, "gap_is_direct": true, "least_direct_gap_eV": 2.31, "density_g_per_cm3": 4.66, "volume_Å3_per_atom": 23.53, "magnetic_order_without_4f_moments": "none", "formation_energy_with_spin_orbit_eV_per_atom": -2.073, "band_gap_with_spin_orbit_eV": 2.24, "least_direct_gap_with_spin_orbit_eV": 2.24, "dimensions_of_bonding": 3, "is_polar": false, "nearest_neighbours_Å": {"Hf–S": 2.58, "Dy–S": 2.72, "Na–S": 2.89}, "neighbours": {"Na": "6 S at 2.89 Å [NaS₆ octahedron, angles 79 to 101°]", "Dy": "6 S (2 at 2.72 and 4 at 2.74 Å) [DyS₆ octahedron, angles 82 to 98°]", "Hf": "6 S at 2.58 Å [HfS₆ octahedron]", "S1": "3 Dy at 2.72 Å and 3 Na at 2.89 Å", "S2": "1 Hf at 2.58 Å, 2 Dy at 2.74 Å and 2 Na at 2.89 Å"}, "shortest_distances_of_other_pairs_Å": {"Na–Na": 3.91, "Dy–Dy": 3.91, "Dy–Hf": 3.91}, "lowest_mixture_of_other_formulas": [{"formula": "NaDyS2", "space_group": "R-3m", "share_of_atoms": 0.8, "formation_energy_eV_per_atom": -2.148, "structure_is_from": "the Materials Project"}, {"formula": "HfS2", "space_group": "P-3m1", "share_of_atoms": 0.2, "formation_energy_eV_per_atom": -1.804, "structure_is_from": "the Materials Project"}], "energy_above_that_mixture_meV_per_atom": -1}, "notes_on_the_results": {"notes": ["Through its 6 S, Na shares edges with 4 Na, 4 Dy and 2 Hf, and corners with 6 Dy. Through its 6 S, Dy shares edges with 4 Na, 4 Dy and 2 Hf, and corners with 6 Na. Through its 6 S, Hf shares edges with 6 Na and 6 Dy.", "No moments survive from a start with parallel spins.", "The band gap is direct, at Γ.", "In VASP's r²SCAN, the gap with spin–orbit coupling is 2.25 eV, against 2.32 eV without it."]}, "run_times": {"relaxation_and_ground_state": ["The learned potential PET-OMat, first guess at the structure, which DFT may not use (15 atoms): 7 s on 4 vCPUs (AMD EPYC).", "Our DFT code, r²SCAN single point, 2 runs (15 atoms): 23 s (5×5×5 k-mesh) and 24 s (3×3×3 k-mesh, spin-polarised) on 4 vCPUs (Intel Xeon).", "Our DFT code, r²SCAN relaxation (15 atoms, 3×3×3 k-mesh, 5 steps): 22 s on 4 vCPUs (Intel Xeon).", "Our DFT code, r²SCAN single point with band energies, 2 runs (15 atoms, 3×3×3 k-mesh): 13 s (bands at 3 k-points) and 31 s (bands at 39 k-points) on 4 vCPUs (Intel Xeon)."]}}